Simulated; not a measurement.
{"formula": "Ag2TeO3", "space_group": "P2_1/c", "property": "band gap", "method": {"name": "HSE06, without phonons or spin–orbit coupling, but for the values that name the coupling", "program": "dft", "known_error": "In our tests on 80 compounds of Cu or Ag, HSE06 missed the measured gap by 0.35 eV on average, and was usually too narrow."}, "notes": ["The change that spin–orbit coupling makes to the gap is from HSE06 made self-consistent with it.", "Coordinates of k are in the reciprocal axes of the conventional cell."], "values": {"band_gap_eV": 3.12, "gap_type": "indirect", "valence_top_at": "zone-boundary point k = (0.5, 0, 0)", "conduction_bottom_at": "Γ", "least_direct_gap_eV": 3.29, "least_direct_gap_at": "Γ", "band_gap_with_spin_orbit_eV": 3.09, "least_direct_gap_with_spin_orbit_eV": 3.25}, "structure": {"cell": {"a": 4.912, "b": 10.467, "c": 7.149, "beta": 93.43}, "sites": [["Ag", "4e", 0.2635, 0.0737, 0.3861], ["Ag", "4e", 0.2625, 0.7521, 0.8867], ["Te", "4e", 0.2427, 0.0978, 0.8642], ["O", "4e", 0.1409, 0.611, 0.6277], ["O", "4e", 0.2424, 0.531, 0.1799], ["O", "4e", 0.2753, 0.2377, 0.6997]], "relaxed_in": "r²SCAN", "starting_structure": "a measured one from the Crystallography Open Database"}, "ground_state": {"method": "r²SCAN", "program": "dft", "energy_above_hull_meV_per_atom": 32, "band_gap_eV": 2.04, "band_gap_with_spin_orbit_eV": 2.01, "magnetic_order": "none"}, "run_times": {"this_property": ["HSE06 single point with band energies (24 atoms, 45 k-points, bands at 6 k-points): 78 s on 16 vCPUs (AMD EPYC).", "HSE06 single point (24 atoms, 12 k-points): 22 s on 16 vCPUs (Intel Xeon).", "HSE06+SOC single point (24 atoms, 12 k-points): 1.8 min on 32 vCPUs (AMD EPYC).", "Together these used 84 vCPU-minutes."]}}